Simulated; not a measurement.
{"formula": "V4O7F5", "space_group": "P1", "property": "refractive index and optical absorption", "method": {"name": "r²SCAN+U by independent particles, moved to HSE06's gap, without excitons, local fields, phonons or spin–orbit coupling", "program": "dft", "known_error": "We have no test on magnets, and in our tests on 54 other crystals with direct gaps over 1.2 eV, it missed the refractive index measured below the gap by 3% on average."}, "notes": ["In a magnet one shift for all transitions is crude, and those within an ion's own shell, which colour many such crystals, are missing.", "The onsets share the error of HSE06's gap. In our tests on seven magnetic oxides of Ti or V, HSE06's gap was 0.9 to 2.2 eV wider than the measured one.", "The remaining notes are on the crystal's structure and ground state.", "r²SCAN+U can choose the wrong magnetic order, or give one to a crystal that really has none.", "A U can give moments to a compound with one d electron that really has none, as it does the metal SrVO₃, and VO₂, whose ions really pair."], "caution": "The crystal's structure or ground state is in some doubt; see the notes after the results.", "structure": {"cell": {"a": 5.188, "b": 5.216, "c": 8.87, "alpha": 74.43, "beta": 75.56, "gamma": 62.01}, "sites": [["V", "1a", 0, 0, 0], ["V", "1a", 0.2402, 0.2514, 0.2273], ["V", "1a", 0.4923, 0.4838, 0.4924], ["V", "1a", 0.7489, 0.7568, 0.7518], ["O", "1a", 0.2202, 0.5792, 0.632], ["O", "1a", 0.2199, 0.1392, 0.0706], ["O", "1a", 0.4012, 0.8813, 0.8142], ["O", "1a", 0.393, 0.3401, 0.386], ["O", "1a", 0.7172, 0.0875, 0.1337], ["O", "1a", 0.8837, 0.8205, 0.8831], ["O", "1a", 0.907, 0.3781, 0.3142], ["F", "1a", 0.2471, 0.6108, 0.1082], ["F", "1a", 0.3763, 0.8606, 0.3539], ["F", "1a", 0.7262, 0.6367, 0.5632], ["F", "1a", 0.7438, 0.1097, 0.6031], ["F", "1a", 0.8561, 0.3527, 0.8388]], "relaxed_in": "r²SCAN+U (U = 1 eV on V)", "starting_structure": "a calculated one from the Materials Project"}, "values": {"refractive_index_at_long_wavelengths": 2.13, "electronic_permittivity": 4.52, "refractive_index_at_589_nm": 2.36, "refractive_index_at_589_nm_by_polarisation": {"at 43° from b": 1.76, "at 39° from a": 2.25, "at 33° from c": 2.91}, "birefringence_at_long_wavelengths": 0.73, "birefringence_at_589_nm": 1.15, "abbe_number": null, "onset_of_direct_absorption_at_1_per_μm_eV": 2.57, "onset_above_band_gap_eV": 0.01, "onset_of_direct_absorption_at_10_per_μm_eV": 2.58, "direct_absorption_at_589_nm_per_μm": 0, "efficiency_of_an_ideal_solar_cell_0.5_μm_thick_by_direct_absorption_percent": 11.1}, "ground_state": {"method": "r²SCAN+U", "program": "dft", "energy_above_hull_meV_per_atom": 37, "magnetic_order": "antiferromagnetic"}, "notes_on_the_results": {"notes": ["Every transition is moved up by 1.23 eV, which makes the least direct gap 2.57 eV, as in HSE06. That is also its band gap, to within 0.02 eV.", "The transition across r²SCAN+U's least direct gap is weak: its Kane energy 2|p|²/m is 0.30 eV, as a mean over polarisations. The first transition at that point whose mean Kane energy is 1 eV or more lies 2.77 eV higher. But absorption is strong just above that gap, so the transition across the least direct gap doesn't describe the edge.", "Some polarisation reaches 1 per μm at 2.57 eV, and at 3.95 eV all of them do, a spread of 1.38 eV. The first polarisation lies at 37° from c and the last at 49° from a, 88° apart.", "Up to 10 eV, the mean ε₂, smoothed by 0.1 eV, has peaks of 5.7 at 2.7 eV and 7.1 at 6.1 eV.", "The mean index rises by 0.9610 from 656 to 486 nm, for an Abbe number of 1.4, which doesn't count, since the crystal absorbs at or near those wavelengths.", "Sunlight (AM1.5G) offers 5.5 mA/cm² above the band gap of 2.56 eV, of which a film 500 nm thick on a mirror, with no reflection at its front, absorbs 5.4. With only the radiative loss of a perfect absorber with that gap, a film's efficiency would be 11.1%.", "The remaining notes are on the crystal's structure and ground state.", "Another structure of this formula, one from the Materials Project in space group P1 too but with its atoms arranged differently, lies 26 meV per atom below the crystal."]}, "run_times": {"this_property": ["HSE06 single point with band energies (32 atoms, 16 k-points, bands at 2 k-points, spin-polarised): 2.7 min on 16 vCPUs (Intel Xeon).", "r²SCAN+U single point with independent-particle optics (32 atoms, 96 k-points, 259 bands, k·p interpolation between the k-points, spin-polarised): 5.5 min on 16 vCPUs (Intel Xeon).", "r²SCAN+U single point with independent-particle optics (32 atoms, 96 k-points, 1 k-point for the optics, 81 empty bands, spin-polarised): 3.5 min on 16 vCPUs (Intel Xeon).", "Together these used 3.1 vCPU-hours."]}}